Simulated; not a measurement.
{"formula": "HgZnTe2", "space_group": "I-42d", "property": "Seebeck coefficient against doping and temperature", "of": {"carriers": "holes"}, "method": {"name": "Boltzmann equation at a constant relaxation time, on r²SCAN's bands with spin–orbit coupling and without rVV10", "program": "The DFT code and BoltzTraP2 26.3.1", "known_error": "In our tests on 18 doped crystals with gaps under 1 eV in r²SCAN, it missed 76 measured coefficients by 24 μV/K in the median, and nine in ten by under 100."}, "notes": ["BoltzTraP2 interpolated the bands from 111 k-points that symmetry leaves distinct, and misses further points near the edges by about 1 meV.", "The undoped values hang on the gap, and the coefficient above all on the assumption that electrons and holes have the same relaxation time. At 300 K they hold only for a perfect crystal, since a real one's defects can outnumber so few carriers.", "Each mass is that of one parabolic band with as many holes and the same conductivity or Seebeck coefficient. Those are of the holes alone, and count the undoped crystal's own among them.", "The values without an axis are for grains of all orientations side by side.", "While one sign of carrier conducts, the coefficient depends on how the relaxation time changes with energy, and not on its length. The second set of values has scattering in proportion to the density of states, which in doped crystals missed measurements by more, nearly always falling short, and sometimes had the wrong sign.", "Doping only moves the Fermi level in the static crystal's bands, which is crude at 10²¹ per cm³. Phonon drag and polarons are left out, and whether the crystal can be so doped or so heated isn't calculated.", "The remaining notes are on the crystal's structure and ground state.", "The ground state's two gaps alone don't show whether spin–orbit coupling has inverted the bands.", "Without spin–orbit coupling, a narrow gap in r²SCAN+rVV10 of a compound of Sb, Te, Hg or Tl can be too wide as well as too narrow.", "With spin–orbit coupling a gap in r²SCAN+rVV10 is usually too narrow, unless the bands are inverted, so it needn't be nearer the real one than the gap without."], "caution": "Some of these results are doubtful; see the notes after them.", "values": {"net_doping_per_cm3": [1e+18, 1e+19, 1e+20, 1e+21], "seebeck_coefficient_microvolt_per_K": {"300 K": [442, 250, 92, 27], "600 K": [374, 339, 161, 55], "900 K": [-71, 338, 211, 83]}, "seebeck_coefficient_with_scattering_by_density_of_states_microvolt_per_K": {"300 K": [377, 194, 56, 2], "600 K": [-352, 200, 108, 11], "900 K": [-216, -217, 124, 24]}, "seebeck_coefficient_by_axis_microvolt_per_K": {"a": {"300 K": [443, 250, 92, 26], "600 K": [372, 339, 161, 55], "900 K": [-76, 337, 211, 81]}, "c": {"300 K": [440, 248, 92, 27], "600 K": [379, 339, 161, 57], "900 K": [-62, 341, 212, 87]}}, "conductivity_over_relaxation_time_1e18_per_ohm_m_s": {"300 K": [0.059, 0.59, 5.6, 42], "600 K": [0.068, 0.56, 5.4, 41], "900 K": [0.32, 0.57, 5.1, 40]}, "conductivity_over_relaxation_time_by_axis_1e18_per_ohm_m_s": {"a": {"300 K": [0.059, 0.59, 5.6, 41], "600 K": [0.068, 0.56, 5.3, 41], "900 K": [0.32, 0.57, 5.0, 40]}, "c": {"300 K": [0.061, 0.6, 5.7, 42], "600 K": [0.068, 0.57, 5.4, 42], "900 K": [0.31, 0.57, 5.1, 41]}}, "undoped_seebeck_coefficient_microvolt_per_K": {"300 K": -493, "600 K": -239, "900 K": -158}, "undoped_seebeck_coefficient_with_scattering_by_density_of_states_microvolt_per_K": {"300 K": -590, "600 K": -281, "900 K": -185}, "undoped_seebeck_coefficient_by_axis_microvolt_per_K": {"a": {"300 K": -496, "600 K": -242, "900 K": -161}, "c": {"300 K": -486, "600 K": -234, "900 K": -152}}, "undoped_conductivity_over_relaxation_time_1e18_per_ohm_m_s": {"300 K": 0.0008, "600 K": 0.075, "900 K": 0.4}, "undoped_conductivity_over_relaxation_time_by_axis_1e18_per_ohm_m_s": {"a": {"300 K": 0.00081, "600 K": 0.076, "900 K": 0.41}, "c": {"300 K": 0.00079, "600 K": 0.073, "900 K": 0.39}}, "undoped_carriers_of_each_sign_per_cm3": {"300 K": 1300000000000000.0, "600 K": 1.5e+17, "900 K": 1e+18}, "fermi_level_below_the_valence_band_top_eV": {"300 K": [-0.06, 0.0, 0.11, 0.43], "600 K": [-0.19, -0.06, 0.09, 0.42], "900 K": [-0.3, -0.15, 0.05, 0.4]}, "conductivity_mass_in_electron_masses": {"300 K": [0.47, 0.48, 0.5, 0.68], "600 K": [0.5, 0.5, 0.53, 0.69], "900 K": [0.54, 0.54, 0.56, 0.7]}, "seebeck_mass_in_electron_masses": {"300 K": [0.67, 0.68, 0.7, 0.88], "600 K": [0.7, 0.71, 0.73, 0.94], "900 K": [0.74, 0.74, 0.76, 0.96]}, "highest_power_factor_over_relaxation_time_1e10_W_per_m_K2_s": {"300 K": 5.0, "600 K": 14, "900 K": 27}, "doping_at_that_power_factor_per_cm3": {"300 K": 5e+19, "600 K": 2e+20, "900 K": 1e+21}, "seebeck_coefficient_at_that_power_factor_microvolt_per_K": {"300 K": 126, "600 K": 129, "900 K": 83}, "with_a_coefficient_of_at_least_100_microvolt_per_K": {"highest_power_factor_over_relaxation_time_1e10_W_per_m_K2_s": {"900 K": 27}, "doping_at_that_power_factor_per_cm3": {"900 K": 5e+20}, "seebeck_coefficient_at_that_power_factor_microvolt_per_K": {"900 K": 110}}, "gap_of_these_bands_eV": 0.37}, "structure": {"cell": {"a": 6.312, "c": 12.513}, "sites": [["Hg", "4a", 0, 0, 0], ["Zn", "4b", 0, 0, 0.5], ["Te", "8d", 0.2757, 0.25, 0.125]], "relaxed_in": "r²SCAN+rVV10", "starting_structure": "a calculated one from the Open Quantum Materials Database"}, "ground_state": {"method": "r²SCAN+rVV10", "program": "dft", "energy_above_hull_meV_per_atom": 3, "magnetic_order": "none"}, "notes_on_the_results": {"notes": ["The undoped crystal's own electrons and holes change the coefficient by 10 μV/K or more up to 10¹⁸ per cm³ at 600 K and up to 10¹⁹ at 900 K, and the second set's often at heavier doping and lower temperature too. Those values, of which some even have their sign reversed, hang on the gap, and on giving electrons and holes the same relaxation time. r²SCAN usually makes a gap too narrow. HSE06 gives these bands a gap of 0.79 eV.", "The bands have a gap of 0.37 eV, against a gap of 0.62 eV without spin–orbit coupling.", "Within 0.3 eV of their top, the valence bands have maxima at Γ (one valley, shared by 2 bands).", "The highest power factor is sought among the dopings of 10¹⁷ to 10²¹ per cm³ that give the coefficient the carriers' own sign, and leave the Fermi level within 0.5 eV of the gap. At 900 K it is still rising at one of those limits. At 900 K its coefficient is under 100 μV/K in size, so the carriers' own conduction of heat would leave a poor thermoelectric."]}, "run_times": {"this_property": ["r²SCAN single point, 2 runs (8 atoms): 8 s (36 k-points) and 12 s (147 k-points) on 4 vCPUs (AMD EPYC).", "r²SCAN single point with band energies, 2 runs (8 atoms, 5×5×5 k-mesh): 12 s (bands at 3 k-points) and 24 s (bands at 61 k-points) on 4 vCPUs (AMD EPYC).", "r²SCAN+SOC single point with band energies, 4 runs (8 atoms, 75 k-points): from 15 s (bands at 17 k-points) to 33 s (bands at 60 k-points) on 16 vCPUs (AMD EPYC), summing to 91 s.", "BoltzTraP2, band interpolation and Boltzmann transport (8 atoms, 10 bands, 111 irreducible k-points): 6 s on 4 vCPUs (AMD EPYC).", "BoltzTraP2, band interpolation and search for valleys (8 atoms, 10 bands, 111 irreducible k-points): 5 s on 4 vCPUs (AMD EPYC).", "Together these used 29 vCPU-minutes."]}}